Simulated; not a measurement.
{"formula": "YIn(PO4)2", "space_group": "I-4m2", "property": "elastic stiffness", "method": {"name": "r²SCAN, from the stresses under strains of about 1% with the atoms relaxed, at 0 K", "program": "dft", "known_error": "In our tests of r²SCAN on semiconductors and insulators without moments, the bulk modulus was typically 6% from the measured one (167 crystals), and the shear modulus 4%, mostly too high (57)."}, "notes": ["The constants are the independent ones, in Voigt's notation, with x along a and y in the plane of a and b.", "The first three moduli are a polycrystal's, as Hill's means of Reuss's and Voigt's bounds, and they give the sound speeds and the Debye temperature. The hydrostatic bulk modulus is a single crystal's, in the limit of zero pressure. The minimum conductivity is Cahill's estimate of what vibrations alone would carry in the same solid fully disordered, at high temperature, and isn't the crystal's.", "An elastically stable crystal can still have unstable vibrations.", "The remaining notes are on the crystal's structure and ground state.", "The gap in r²SCAN is typically 20 to 30% too narrow, by our tests."], "caution": "Some of these results are doubtful; see the notes after them.", "values": {"bulk_modulus_GPa": 152, "shear_modulus_GPa": 65.1, "young_modulus_GPa": 171, "poisson_ratio": 0.31, "elastically_stable": true, "elastic_constants_GPa": {"C11": 262, "C12": 33.0, "C13": 114, "C33": 391, "C44": 75.0, "C66": 20.5}, "density_g_per_cm3": 4.73, "hydrostatic_bulk_modulus_GPa": 144, "bulk_modulus_bounds_GPa": [144, 160], "shear_modulus_bounds_GPa": [52.6, 77.7], "universal_anisotropy_index": 2.5, "bulk_over_shear_modulus": 2.33, "young_moduli_along_x_y_z_GPa": [229, 229, 302], "linear_compressibilities_along_x_y_z_per_TPa": [3.1, 3.1, 0.75], "longitudinal_sound_speed_km_per_s": 7.1, "transverse_sound_speed_km_per_s": 3.71, "mean_sound_speed_km_per_s": 4.15, "debye_temperature_K": 547, "minimum_lattice_thermal_conductivity_W_per_m_K": 1.6}, "structure": {"cell": {"a": 6.817, "c": 5.949}, "sites": [["Y", "2a", 0, 0, 0], ["In", "2c", 0, 0.5, 0.25], ["P", "2b", 0, 0, 0.5], ["P", "2d", 0, 0.5, 0.75], ["O", "8i", 0.1774, 0, 0.6614], ["O", "8i", 0.3258, 0, 0.085]], "relaxed_in": "r²SCAN", "starting_structure": "a calculated one, made by putting other elements into a structure from the Materials Project or the Crystallography Open Database and relaxing it with the learned potential PET-OMat"}, "ground_state": {"method": "r²SCAN", "program": "dft", "energy_above_hull_meV_per_atom": 28, "magnetic_order": "none"}, "notes_on_the_results": {"notes": ["The crystal is so anisotropic that its polycrystal's shear modulus, and what follows from that, is only a rough guide."]}, "run_times": {"this_property": ["r²SCAN relaxation in a fixed cell for the elastic constants (12 atoms, 5×5×5 k-mesh, 6 steps): 13 s on 16 vCPUs (AMD EPYC).", "r²SCAN relaxation in a fixed cell for the elastic constants, 3 runs (12 atoms, 5×5×5 k-mesh): from 17 s to 55 s (both of those: 4 steps) on 4 vCPUs, summing to 94 s.", "Together these used 9.7 vCPU-minutes."]}}